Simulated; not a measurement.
{"material": "amorphous Ta₆₉Ba₁₈Bi₁₃ oxide", "family": "optical oxide films and glasses", "design": {"base": "Ta", "second": "Ba", "second_percent": 18, "third": "Bi", "third_percent": 13, "fourth": null, "fourth_percent": 0}, "nominal_atomic_percent": {"Ba": 5.81, "Bi": 4.19, "O": 67.74, "Ta": 22.26}, "method": "One cell of this glass, which learned potentials quenched from the melt and DFT then relaxed. One cell's values scatter about the glass's. Springs kept the hot anions from pairing. So fast a quench leaves more disorder than a real glass has, and the composition may really crystallise or unmix. VASP then calculated the cells in r²SCAN+rVV10 at one k-point, without spin. A cell counts as relaxed if no force is over 0.15 eV/Å. A learned potential proposes how the ions follow a strain or a field, and directions in which it slides are pinned. That can leave one cell's modulus a fifth too high. The moduli are Voigt's averages, an upper bound. Neighbours are counted within 1.32 times the cation's usual distance to its three nearest anions, and their means are over the cations. The mean bond length averages each kind of bond's median. The formation energy is from the elements' crystals and molecules, whose runs had their own cutoff and k-meshes, with no correction. The electrons' responses are plain r²SCAN's. The spectrum is of independent electrons on a finer mesh, with the empty bands raised by HSE06's shift. Tauc's line is fitted where α is 30,000 to 200,000 per cm, and no gap is given where it ends well below the cells' lowest transitions. The index is at 633 nm, from ε∞ in a finite field, with that spectrum's dispersion.", "check_against_measurements": {"summary": "Against measurements on dense films and bulk glasses of oxides and oxynitrides, this method's mean error, and its root-mean-square error in a change, were: density 1% low and 5% (45 cases); Young's modulus 18% low and 21% (29 cases); index 1% high and 3% (34 cases); dielectric constant κ 3% low and 37% (76 cases); Tauc gap 13% low and 23% (31 cases, and 1 with no value). Over amorphous materials of all sorts, they were 1% high and 2% for 50 bond lengths, and 1% high and 13% for 53 coordination numbers. No formation energy or thermal conductivity was compared.", "properties": {"density": {"bar": "met", "least_change_taken_as_resolved": "12%"}, "Young's modulus": {"bar": "missed, with an error in a change of 21% (23% among films), against a bar of 11% and 64% for predicting no change", "least_change_taken_as_resolved": "26%"}, "refractive index": {"bar": "missed, with an error in a change of 4.1% among films, against a bar of 3.5% and 19% for predicting no change", "least_change_taken_as_resolved": "7%"}, "dielectric constant κ": {"bar": "missed, with an error in a change of 37% (45% among films), against a bar of 15% and 90% for predicting no change", "least_change_taken_as_resolved": "57%"}, "Tauc gap": {"bar": "missed, with an error in a change of 23%, against a bar of 9% and 39% for predicting no change", "least_change_taken_as_resolved": "26%"}, "mean bond length": {"bar": "missed, with an error in a change of 2.7% among films, against a bar of 2% and 22% for predicting no change", "least_change_taken_as_resolved": "4%"}, "mean coordination number": {"bar": "missed, with an error in a change of 13% (15% among films), against a bar of 10% and 69% for predicting no change", "least_change_taken_as_resolved": "17%"}}}, "atoms_in_the_cell": {"Ba": 6, "Bi": 4, "O": 67, "Ta": 22}, "density_g_per_cm3": 7.855, "youngs_modulus_gpa": 87.454, "mean_coordination": 6.531, "mean_bond_length_angstrom": 2.248, "formation_energy_ev_per_atom": -2.983, "static_dielectric_constant": 19.713, "refractive_index": 2.118, "tauc_gap_ev": 4.479, "bulk_modulus_gpa": 85.701, "shear_modulus_gpa": 32.879, "electronic_dielectric_constant": 4.305, "hse06_gap_between_levels_at_gamma_ev": 4.406, "failures": [], "structure_from_the_learned_potential": {"cubic_cell_side_angstrom": 11.394, "positions_angstrom": {"Ba": [[2.213, 6.557, 3.096], [8.555, 8.634, 9.348], [10.735, 11.112, 1.699], [7.098, 1.515, 0.122], [0.531, 4.494, 6.684], [4.576, 8.897, 7.377]], "Bi": [[5.884, 4.727, 8.862], [8.204, 10.375, 5.423], [1.939, 2.533, 3.091], [6.879, 5.181, 2.47]], "O": [[5.312, 6.75, 9.728], [8.071, 10.853, 1.305], [3.975, 10.868, 10.773], [5.348, 4.243, 4.053], [3.75, 1.271, 3.56], [8.113, 5.761, 9.706], [6.59, 8.554, 5.388], [6.148, 9.261, 2.629], [1.435, 9.36, 4.51], [11.07, 7.615, 10.082], [2.748, 4.871, 5.174], [8.657, 3.02, 9.423], [8.642, 8.559, 3.081], [5.226, 5.1, 0.384], [1.004, 8.869, 0.909], [7.407, 2.62, 3.72], [10.146, 5.767, 0.453], [6.025, 0.693, 4.789], [9.181, 10.538, 7.362], [8.123, 0.305, 9.476], [6.627, 2.215, 8.059], [1.618, 11.274, 0.111], [6.415, 10.772, 7.103], [7.176, 6.904, 1.133], [9.439, 8.641, 0.568], [3.822, 8.021, 0.458], [8.628, 3.771, 0.65], [10.772, 10.48, 9.882], [2.634, 2.055, 1.003], [3.244, 11.157, 5.731], [10.463, 1.39, 8.066], [8.12, 1.394, 6.215], [5.054, 6.573, 5.51], [4.857, 2.681, 5.782], [0.454, 4.521, 2.965], [4.12, 4.721, 7.675], [2.067, 1.326, 9.087], [0.095, 6.8, 5.065], [11.092, 8.758, 7.703], [4.993, 6.704, 2.575], [10.152, 3.18, 5.426], [10.038, 8.894, 5.155], [9.64, 0.293, 4.243], [6.925, 7.59, 7.713], [3.934, 8.929, 4.338], [10.954, 4.606, 9.436], [9.268, 5.392, 3.06], [1.869, 2.285, 6.266], [4.27, 0.837, 7.811], [1.882, 7.831, 7.012], [7.282, 6.631, 4.03], [1.283, 6.274, 0.532], [3.239, 10.133, 2.093], [2.735, 4.094, 10.706], [4.565, 2.208, 10.752], [1.623, 6.056, 9.097], [5.399, 2.636, 1.89], [10.895, 7.381, 2.595], [6.506, 8.829, 11.237], [6.619, 4.944, 6.811], [8.986, 6.571, 5.859], [0.114, 3.608, 0.417], [9.992, 2.447, 2.69], [2.319, 8.933, 9.739], [3.163, 4.206, 2.242], [1.138, 10.844, 7.213], [1.312, 0.289, 3.371]], "Ta": [[7.661, 9.078, 1.432], [1.136, 7.85, 8.848], [2.455, 0.865, 7.169], [4.437, 4.715, 5.801], [9.496, 7.147, 4.011], [9.096, 2.067, 4.492], [0.419, 8.47, 5.8], [10.373, 4.156, 1.96], [10.988, 7.544, 0.682], [8.525, 1.528, 8.232], [2.7, 9.634, 0.341], [5.463, 7.149, 0.132], [5.459, 2.287, 3.861], [7.11, 6.681, 6.155], [1.088, 4.909, 10.693], [2.803, 10.722, 3.902], [4.095, 3.593, 0.748], [9.267, 4.565, 10.401], [2.956, 1.059, 10.73], [5.833, 1.092, 6.744], [10.853, 10.903, 8.164], [5.476, 8.022, 3.868]]}}, "structure_relaxed_by_dft": {"cubic_cell_side_angstrom": 11.237, "positions_angstrom": {"Ba": [[2.214, 6.633, 2.978], [8.353, 8.834, 9.22], [10.811, 11.088, 1.508], [7.039, 1.495, 0.263], [0.09, 4.68, 6.632], [4.505, 8.361, 7.498]], "Bi": [[5.687, 4.555, 8.915], [8.103, 10.186, 5.382], [1.667, 2.941, 3.854], [6.838, 5.044, 2.42]], "O": [[5.159, 6.649, 9.559], [8.088, 10.714, 1.342], [4.105, 10.677, 10.543], [5.434, 4.129, 4.129], [4.177, 0.869, 3.475], [7.79, 5.712, 9.651], [6.612, 8.382, 5.419], [6.13, 9.207, 2.738], [1.415, 9.337, 4.354], [10.823, 7.494, 9.856], [2.625, 4.755, 5.035], [8.206, 3.009, 9.302], [8.623, 8.438, 3.093], [5.169, 4.966, 0.343], [1.013, 8.745, 0.811], [7.471, 2.439, 3.555], [9.984, 5.662, 0.403], [6.203, 0.721, 5.067], [9.117, 10.82, 7.334], [7.78, 0.281, 9.403], [6.403, 1.997, 7.685], [1.717, 11.082, 11.086], [6.019, 10.466, 7.332], [7.134, 6.804, 1.156], [9.302, 8.512, 0.536], [3.77, 7.85, 0.49], [8.449, 3.748, 0.682], [10.53, 10.443, 9.942], [2.73, 1.883, 0.642], [3.471, 11.136, 5.846], [10.234, 1.623, 8.366], [8.569, 1.88, 6.121], [4.986, 6.434, 5.487], [4.506, 2.534, 5.649], [0.487, 4.506, 2.862], [3.949, 4.652, 7.606], [1.481, 0.746, 8.771], [0.074, 6.914, 4.982], [10.983, 8.919, 7.72], [4.972, 6.62, 2.564], [10.789, 2.921, 4.804], [9.741, 8.742, 5.298], [9.52, 0.176, 4.088], [7.024, 7.349, 7.638], [3.923, 8.856, 4.369], [10.648, 4.558, 9.204], [9.173, 5.236, 3.024], [1.694, 2.469, 6.273], [3.776, 1.085, 8.112], [1.803, 7.832, 6.847], [7.236, 6.523, 4.018], [1.29, 6.17, 0.392], [3.106, 9.994, 2.034], [2.707, 4.006, 10.39], [4.674, 2.213, 10.405], [1.505, 5.94, 8.761], [5.309, 2.608, 1.94], [10.781, 7.212, 2.514], [6.395, 8.72, 11.145], [6.433, 4.734, 6.773], [8.974, 6.111, 5.786], [0.103, 3.506, 0.261], [9.943, 2.299, 2.399], [2.374, 8.763, 9.532], [3.016, 4.151, 2.174], [0.784, 10.819, 6.551], [1.485, 0.552, 3.58]], "Ta": [[7.593, 8.961, 1.471], [1.064, 7.778, 8.691], [2.175, 0.865, 6.93], [4.33, 4.566, 5.779], [9.466, 6.974, 3.976], [9.223, 1.973, 4.354], [0.403, 8.672, 5.747], [10.26, 4.05, 1.795], [10.839, 7.43, 0.608], [8.281, 1.455, 8.107], [2.721, 9.513, 0.233], [5.402, 6.981, 0.161], [5.556, 2.197, 3.891], [7.098, 6.4, 6.102], [1.064, 4.817, 10.388], [2.948, 10.677, 3.799], [3.938, 3.412, 0.784], [8.998, 4.507, 10.214], [3.125, 1.002, 10.201], [5.292, 0.802, 6.78], [10.863, 11.07, 8.303], [5.456, 7.9, 3.908]]}}, "run_times": ["melt and quench on the learned potential PET-MAD-S 1.6 (with VASP's single points, to correct its pressure), 6 runs (97 to 99 atoms): 7,895 to 9,243 s each on 4 vCPUs (AMD EPYC).", "r²SCAN+rVV10 relaxation in VASP, 6 runs (97 to 99 atoms): 896 to 2,714 s each on 16 vCPUs (AMD EPYC, Intel Xeon).", "r²SCAN response to a field in VASP, 4 runs (97 to 99 atoms): 1,306 to 2,745 s each on 16 vCPUs (AMD EPYC, Intel Xeon).", "r²SCAN response to a field in VASP (again, by damped steps, as the Born charges had missed their sum rule), 3 runs (99 atoms): 2,243 to 4,596 s each on 16 vCPUs (AMD EPYC, Intel Xeon).", "r²SCAN+rVV10 force constants in VASP, 4 runs (97 to 99 atoms): 526 to 841 s each on 16 vCPUs (AMD EPYC, Intel Xeon).", "r²SCAN+rVV10 elastic constants in VASP, 6 runs (97 to 99 atoms): 1,013 to 1,351 s each on 16 vCPUs (AMD EPYC, Intel Xeon).", "HSE06 levels in VASP, 4 runs (97 to 99 atoms): 298 to 474 s each on 16 vCPUs (AMD EPYC, Intel Xeon).", "r²SCAN optical spectrum in VASP, 4 runs (97 to 99 atoms): 538 to 1,326 s each on 16 vCPUs (AMD EPYC, Intel Xeon)."]}